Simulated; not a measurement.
{"formula": "CuInO2", "space_group": "R-3m", "property": "band gap under pressure", "method": {"name": "r²SCAN, from cells of slightly less and more volume with the shape and atoms relaxed, at 0 K", "program": "dft", "known_error": "In our tests of r²SCAN on nine mostly stiff crystals without moments, the gap's dE/d ln V was on average 1.0 eV from the measured one and its dE/dP 7 meV per GPa, though a soft crystal's error per GPa can be many times that."}, "notes": ["The remaining notes are on the crystal's structure and ground state.", "r²SCAN binds monovalent Cu in oxides too weakly against divalent Cu and the metal, by about 0.1 eV for each Cu atom in our test against measurement. So it makes Cu₂O unstable against CuO and Cu, though the real one is stable.", "r²SCAN puts Cu's and Ag's filled d levels too high, so such a compound's gap is typically 0.8 to 1.5 eV too narrow, and can close."], "values": {"gap_slope_with_pressure_meV_per_GPa": 25.9, "gap_slope_with_log_volume_eV": -3.45, "least_direct_gap_slope_with_log_volume_eV": -4.01, "hydrostatic_bulk_modulus_GPa": 133}, "structure": {"cell": {"a": 3.307, "c": 17.317}, "sites": [["Cu", "3a", 0, 0, 0], ["In", "3b", 0, 0, 0.5], ["O", "6c", 0, 0, 0.1056]], "relaxed_in": "r²SCAN", "starting_structure": "a measured one from the Crystallography Open Database"}, "ground_state": {"method": "r²SCAN", "program": "dft", "energy_above_hull_meV_per_atom": 21, "band_gap_eV": 0.68, "magnetic_order": "none"}, "notes_on_the_results": {"notes": ["With 2% less and more volume (steps of 0.02 in ln V), and the shape and atoms relaxed, the pressure changes by +2.77 and −2.55 GPa, which is a bulk modulus of 133 GPa. Each 1% of volume changes a by 0.45% and c by 0.10%.", "The r²SCAN gap changes by +69 meV when squeezed and by −69 meV when stretched, so dE/d ln V is −3.45 eV and dE/dP is 25.9 meV per GPa.", "The least direct gap changes by +80 meV when squeezed and by −81 meV when stretched, so its dE/d ln V is −4.01 eV and its dE/dP is 30.2 meV per GPa."]}, "run_times": {"this_property": ["r²SCAN relaxation in a fixed cell, 5 runs (4 atoms, 864 k-points): from 4 s (1 step) to 8 s (3 steps) on 4 vCPUs (AMD EPYC), summing to 33 s.", "r²SCAN single point with band energies, 3 runs (4 atoms, bands at 61 k-points): from 2 s (500 k-points) to 2 s (400 k-points) on 4 vCPUs (AMD EPYC), summing to 6 s.", "Together these used 2.6 vCPU-minutes."]}}